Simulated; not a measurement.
{"series": "Ions by the loss of SiH3 from Si(SiH3)Fₙ, in the gas", "what_changes": "the number of F ligands, n", "about": "These values are gathered from the members' own records, and the series may have further members that aren't given here. A pair of members is compared in the methods that have both. The methods disagree on it if two put it in opposite orders, each by more than any stated margin, and it's otherwise too close to tell if one is within that margin. Signs are counted likewise. A percentage is null where the mean size is within the margin. Agreement between methods doesn't show that they're right.", "quantities": [{"quantity": "the threshold at 0 K of dissociative attachment, with the electron on what is lost, in eV", "methods_and_checks": ["A threshold is the least energy that an electron has to bring for the parts at rest, with no barrier or resonance calculated, and a negative one means that the step gives out energy. Single points in PySCF, in a triple-zeta basis with diffuse functions (quadruple zeta for CCSD(T)), on ωB97X-D3(BJ) structures, with a shared spin–orbit shift and, unless the value is vertical, zero-point energy. A member may never have been made. Each ion has the lowest form that any start reached. Other isomers weren't searched for, and may lie lower. Thresholds of attachment aren't checked against measurements."], "members": [{"member": "e⁻ + Si(SiH3) → Si + SiH3⁻", "ωB97M-V": 1.09, "PBE0-D3(BJ)": 1.2, "r²SCAN-D4": 1.14, "B2GP-PLYP-D3(BJ)": 1.21, "CCSD(T)": 1.1}, {"member": "e⁻ + Si(SiH3)F → SiF + SiH3⁻", "ωB97M-V": 1.0, "PBE0-D3(BJ)": 1.03, "r²SCAN-D4": 0.97, "B2GP-PLYP-D3(BJ)": 1.1, "CCSD(T)": 1.02}, {"member": "e⁻ + Si(SiH3)F2 → SiF2 + SiH3⁻", "ωB97M-V": -0.4, "PBE0-D3(BJ)": 0.05, "r²SCAN-D4": 0.11, "B2GP-PLYP-D3(BJ)": -0.01, "CCSD(T)": -0.23}, {"member": "e⁻ + Si(SiH3)F3 → SiF3 + SiH3⁻", "ωB97M-V": 2.15, "PBE0-D3(BJ)": 2.11, "r²SCAN-D4": 2.01, "B2GP-PLYP-D3(BJ)": 2.25, "CCSD(T)": 2.18}], "agreement": {"margin": 0.05, "all methods": {"on_each_member's_sign": {"agree": 3, "disagree": 1}, "on_each_pair's_order": {"agree": 6, "disagree": 0}}, "PBE0-D3(BJ) against ωB97M-V": {"on_each_member's_sign": {"agree": 3, "disagree": 0, "too_close_to_tell": 1}, "on_each_pair's_order": {"agree": 6, "disagree": 0}, "mean_difference": 0.137, "mean_absolute_difference_as_percent_of_the_mean_size": 13.6, "mean_absolute_difference_in_changes_between_members_as_percent_of_their_mean_size": 20.0}, "r²SCAN-D4 against ωB97M-V": {"on_each_member's_sign": {"agree": 3, "disagree": 1}, "on_each_pair's_order": {"agree": 6, "disagree": 0}, "mean_difference": 0.0975, "mean_absolute_difference_as_percent_of_the_mean_size": 15.7, "mean_absolute_difference_in_changes_between_members_as_percent_of_their_mean_size": 26.2}, "B2GP-PLYP-D3(BJ) against ωB97M-V": {"on_each_member's_sign": {"agree": 3, "disagree": 0, "too_close_to_tell": 1}, "on_each_pair's_order": {"agree": 6, "disagree": 0}, "mean_difference": 0.178, "mean_absolute_difference_as_percent_of_the_mean_size": 15.3, "mean_absolute_difference_in_changes_between_members_as_percent_of_their_mean_size": 11.5}, "CCSD(T) against ωB97M-V": {"on_each_member's_sign": {"agree": 4, "disagree": 0}, "on_each_pair's_order": {"agree": 6, "disagree": 0}, "mean_difference": 0.0575, "mean_absolute_difference_as_percent_of_the_mean_size": 5.0, "mean_absolute_difference_in_changes_between_members_as_percent_of_their_mean_size": 6.3}}}, {"quantity": "the threshold at 0 K of dissociative ionisation, in eV", "methods_and_checks": ["A threshold is the least energy that an electron has to bring for the parts at rest, with no barrier or resonance calculated, and a negative one means that the step gives out energy. Single points in PySCF, in a triple-zeta basis with diffuse functions (quadruple zeta for CCSD(T)), on ωB97X-D3(BJ) structures, with a shared spin–orbit shift and, unless the value is vertical, zero-point energy. A member may never have been made. Each ion has the lowest form that any start reached. Other isomers weren't searched for, and may lie lower. The check that follows covers only the members that are marked as within it. On 16 measured thresholds of dissociative ionisation (of halomethanes, three hydrides and three carbonyls), ωB97M-V is off by a mean of 0.25 eV (2.1%), which passes the limit of 3% that was set beforehand, as do its trends."], "members": [{"member": "e⁻ + Si(SiH3) → Si⁺ + SiH3 + 2 e⁻", "ωB97M-V": 10.43, "PBE0-D3(BJ)": 10.71, "r²SCAN-D4": 10.7, "B2GP-PLYP-D3(BJ)": 10.46, "CCSD(T)": 10.59}, {"member": "e⁻ + Si(SiH3)F → SiF⁺ + SiH3 + 2 e⁻", "ωB97M-V": 9.61, "PBE0-D3(BJ)": 9.87, "r²SCAN-D4": 9.8, "B2GP-PLYP-D3(BJ)": 9.67, "CCSD(T)": 9.75}, {"member": "e⁻ + Si(SiH3)F2 → SiF2⁺ + SiH3 + 2 e⁻", "ωB97M-V": 11.84, "PBE0-D3(BJ)": 11.98, "r²SCAN-D4": 11.83, "B2GP-PLYP-D3(BJ)": 11.87, "CCSD(T)": 11.92}, {"member": "e⁻ + Si(SiH3)F3 → SiF3⁺ + SiH3 + 2 e⁻", "ωB97M-V": 12.6, "PBE0-D3(BJ)": 12.66, "r²SCAN-D4": 12.52, "B2GP-PLYP-D3(BJ)": 12.6, "CCSD(T)": 12.63}], "agreement": {"margin": 0.05, "all methods": {"on_each_member's_sign": {"agree": 4, "disagree": 0}, "on_each_pair's_order": {"agree": 6, "disagree": 0}}, "PBE0-D3(BJ) against ωB97M-V": {"on_each_member's_sign": {"agree": 4, "disagree": 0}, "on_each_pair's_order": {"agree": 6, "disagree": 0}, "mean_difference": 0.185, "mean_absolute_difference_as_percent_of_the_mean_size": 1.7, "mean_absolute_difference_in_changes_between_members_as_percent_of_their_mean_size": 7.5}, "r²SCAN-D4 against ωB97M-V": {"on_each_member's_sign": {"agree": 4, "disagree": 0}, "on_each_pair's_order": {"agree": 6, "disagree": 0}, "mean_difference": 0.0925, "mean_absolute_difference_as_percent_of_the_mean_size": 1.2, "mean_absolute_difference_in_changes_between_members_as_percent_of_their_mean_size": 12.0}, "B2GP-PLYP-D3(BJ) against ωB97M-V": {"on_each_member's_sign": {"agree": 4, "disagree": 0}, "on_each_pair's_order": {"agree": 6, "disagree": 0}, "mean_difference": 0.03, "mean_absolute_difference_as_percent_of_the_mean_size": 0.3, "mean_absolute_difference_in_changes_between_members_as_percent_of_their_mean_size": 1.7}, "CCSD(T) against ωB97M-V": {"on_each_member's_sign": {"agree": 4, "disagree": 0}, "on_each_pair's_order": {"agree": 6, "disagree": 0}, "mean_difference": 0.103, "mean_absolute_difference_as_percent_of_the_mean_size": 0.9, "mean_absolute_difference_in_changes_between_members_as_percent_of_their_mean_size": 4.3}}}, {"quantity": "the threshold at 0 K of dissociative attachment, with the electron on what remains, in eV", "methods_and_checks": ["A threshold is the least energy that an electron has to bring for the parts at rest, with no barrier or resonance calculated, and a negative one means that the step gives out energy. Single points in PySCF, in a triple-zeta basis with diffuse functions (quadruple zeta for CCSD(T)), on ωB97X-D3(BJ) structures, with a shared spin–orbit shift and, unless the value is vertical, zero-point energy. A member may never have been made. Each ion has the lowest form that any start reached. Other isomers weren't searched for, and may lie lower. Thresholds of attachment aren't checked against measurements."], "members": [{"member": "e⁻ + Si(SiH3) → Si⁻ + SiH3", "ωB97M-V": 1.26, "PBE0-D3(BJ)": 1.07, "r²SCAN-D4": 0.89, "B2GP-PLYP-D3(BJ)": 1.2, "CCSD(T)": 1.07}, {"member": "e⁻ + Si(SiH3)F → SiF⁻ + SiH3", "ωB97M-V": 1.7, "PBE0-D3(BJ)": 1.39, "r²SCAN-D4": 1.21, "B2GP-PLYP-D3(BJ)": 1.57, "CCSD(T)": 1.56}, {"member": "e⁻ + Si(SiH3)F2 → SiF2⁻ + SiH3", "ωB97M-V": 0.84, "PBE0-D3(BJ)": 0.91, "r²SCAN-D4": 0.88, "B2GP-PLYP-D3(BJ)": 0.96, "CCSD(T)": 0.9}, {"member": "e⁻ + Si(SiH3)F3 → SiF3⁻ + SiH3", "ωB97M-V": 1.06, "PBE0-D3(BJ)": 1.14, "r²SCAN-D4": 1.12, "B2GP-PLYP-D3(BJ)": 1.19, "CCSD(T)": 1.17}], "agreement": {"margin": 0.05, "all methods": {"on_each_member's_sign": {"agree": 4, "disagree": 0}, "on_each_pair's_order": {"agree": 4, "disagree": 1, "too_close_to_tell": 1}}, "PBE0-D3(BJ) against ωB97M-V": {"on_each_member's_sign": {"agree": 4, "disagree": 0}, "on_each_pair's_order": {"agree": 5, "disagree": 1}, "mean_difference": -0.0875, "mean_absolute_difference_as_percent_of_the_mean_size": 13.4, "mean_absolute_difference_in_changes_between_members_as_percent_of_their_mean_size": 51.4}, "r²SCAN-D4 against ωB97M-V": {"on_each_member's_sign": {"agree": 4, "disagree": 0}, "on_each_pair's_order": {"agree": 4, "disagree": 1, "too_close_to_tell": 1}, "mean_difference": -0.19, "mean_absolute_difference_as_percent_of_the_mean_size": 19.8, "mean_absolute_difference_in_changes_between_members_as_percent_of_their_mean_size": 74.1}, "B2GP-PLYP-D3(BJ) against ωB97M-V": {"on_each_member's_sign": {"agree": 4, "disagree": 0}, "on_each_pair's_order": {"agree": 5, "disagree": 0, "too_close_to_tell": 1}, "mean_difference": 0.015, "mean_absolute_difference_as_percent_of_the_mean_size": 9.1, "mean_absolute_difference_in_changes_between_members_as_percent_of_their_mean_size": 34.5}, "CCSD(T) against ωB97M-V": {"on_each_member's_sign": {"agree": 4, "disagree": 0}, "on_each_pair's_order": {"agree": 5, "disagree": 1}, "mean_difference": -0.04, "mean_absolute_difference_as_percent_of_the_mean_size": 10.3, "mean_absolute_difference_in_changes_between_members_as_percent_of_their_mean_size": 39.6}}}]}